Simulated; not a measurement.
{"layers_of": "EtCp", "formula": "C7H9", "series": "Only the coverage changes.", "abbreviations": {"EtCp": "ethylcyclopentadienyl, C7H9"}, "face": "Ir(111)", "about": "Part of a network of reactions for the thermal atomic layer deposition of Ir on itself. The slab was cut from the crystal at rev-vdW-DF2's lattice (a = 3.859 Å), and is 11.1 Å thick, with its lowest 67% of atoms held. In rev-vdW-DF2's tests of this slab with Cl, CO and an adatom, a finer k-mesh than the energies' moved an energy of adsorption by up to 0.02 eV (1.0%), a wider cell (where the site was the same) by 0.05 eV (2.3%), and more held layers by 0.06 eV (2.9%), where the percentages are of those energies' mean size.", "method": "Plane-wave PAW DFT in our DFT code. rev-vdW-DF2 made the structures and vibrations, from starts that learned potentials proposed, and r²SCAN+rVV10, optB88-vdW and RPBE are single points on those structures. optB88-vdW is close kin to rev-vdW-DF2, so their agreement shows little. RPBE has no dispersion, so it binds large fragments too weakly, to the slab and to each other. A star marks what is adsorbed. Energies are electronic, with no zero-point energy unless they say so. PET-MAD ran with D3 dispersion. The slab is Ir150, with its lowest 100 atoms held, in a cell of 1.61 nm² by 32.5 Å, with a dipole correction. Its k-mesh is 2×2 shifted for structures and 3×3 shifted for energies, which are extrapolated from a Gaussian smearing of 0.2 eV. Each energy had a search for lower electronic states. rev-vdW-DF2's also tested for a magnet, and the other methods have spin only where it found one. Each layer is the lowest that was found with every copy whole and touching the slab, and with no atom of the slab over about 1.8 Å from its site. It has to repeat with the cell, so an order that doesn't fit is missed. Copies may not come within bonding distance, of about 1.25 single bonds, except by metal, Si or B atoms, or as bare P. Nothing here tests a layer against breaking up, or against a compound of the film. The cell holds only a few copies, and some counts can't pack evenly in it. So where the binding jumps, and by how much, depends on the cell as well as on the ligand. ", "known_errors": ["Against 9 binding energies of H, O and small molecules on Ru, Rh and Ir, derived from measurements, the mean absolute error was 0.33 eV (29% of the mean size) in rev-vdW-DF2, 0.49 (43%) in r²SCAN+rVV10, 0.33 (29%) in optB88-vdW and 0.29 (25%) in RPBE. In rev-vdW-DF2, all of them were too strong. RPBE's error is mostly that of NH₃ and two alkanes, which it binds too weakly or not at all. In rev-vdW-DF2, 7 differences between them of over 0.2 eV (0.61 on average) were 25% off, and 100% had the right sign. So rev-vdW-DF2 missed our pass mark (0.2 eV and 25%, with differences under 50% off and 85% right in sign). Trends between faces are barely tested. No measured case had a halogen, a precursor or a large ligand, or was on Mo or a compound.", "Against the 7 densest layers seen in vacuum on Ru and Rh, the mean absolute error was 0.10 of a layer (17% of the mean size) in rev-vdW-DF2, 0.14 (23%) in r²SCAN+rVV10, 0.10 (17%) in optB88-vdW and 0.08 (14%) in RPBE. Ours end where one more molecule binds by under 30 kT, partly at assumed temperatures, and Cl's and Br's were 56% and 31% too dense in rev-vdW-DF2, though slow sticking may limit the measured ones. Against 2 measured falls of binding with coverage on Ru, the mean absolute error was 0.18 eV (41% of the mean size) in rev-vdW-DF2, 0.15 (34%) in r²SCAN+rVV10, 0.18 (40%) in optB88-vdW and 0.07 (16%) in RPBE. So rev-vdW-DF2 met our pass mark (20% in the layers, and 0.2 eV and 50% in the falls). No measured case was of a large ligand, or on Mo or a compound.", "For 42 random fragments and faces, a search twice as long from another seed differed by 0.010 eV a copy on average over 216 counts (4% of their mean change with coverage), and 0.24 at worst, where no atom of the slab had moved by over 0.8 Å. Where one had, it was 0.037 eV a copy on average over 69 counts (11% of their mean change with coverage), and 0.23 at worst.", "In 54 random cases with no spin in the narrower cells, VASP's r²SCAN+rVV10 gave the changes in a copy's mean energy with coverage within 0.011 eV of this program's on average (2.4% of their mean size), and 0.05 eV at worst."], "search": "At each count the learned potential PET-MAD began 64 to 96 relaxations, of ordered and random arrangements and of changes to the lowest. Another learned potential also ranked the lowest, with short anneals. DFT relaxed up to 5 of each count, and a lower one may exist.", "reaction": "7 CH4(g) → (EtCp)* + 9.5 H2(g)", "how_to_read": "A further copy's energy is the mean for those added since the row before. Structures have z from the clean slab's highest atom, and leave out H. Distances between copies leave out H.", "clean_face_in_rev-vdW-DF2": {"sides_Å": [[13.64, 0.0], [-6.82, 11.82]], "repeats_of_its_smallest_cell": 25, "work_function_eV": 5.75, "highest_atoms_Å": "Ir 0.00 0.00 -2.18; Ir -1.36 2.36 -2.18; Ir -2.73 4.72 -2.18; Ir -4.09 7.09 -2.18; Ir -5.45 9.45 -2.18; Ir 2.73 0.00 -2.18; Ir 1.37 2.36 -2.18; Ir 0.00 4.72 -2.18; Ir -1.36 7.09 -2.18; Ir -2.73 9.45 -2.18; Ir 5.46 0.00 -2.18; Ir 4.10 2.36 -2.18; Ir 2.73 4.72 -2.18; Ir 1.37 7.09 -2.18; Ir 0.00 9.45 -2.18; Ir 8.19 0.00 -2.18; Ir 6.82 2.36 -2.18; Ir 5.46 4.72 -2.18; Ir 4.10 7.09 -2.18; Ir 2.73 9.45 -2.18; Ir 10.92 0.00 -2.18; Ir 9.55 2.36 -2.18; Ir 8.19 4.72 -2.18; Ir 6.82 7.09 -2.18; Ir 5.46 9.45 -2.18; Ir 0.00 1.57 0.00; Ir -1.36 3.94 0.00; Ir -2.73 6.30 0.00; Ir -4.09 8.66 0.00; Ir -5.46 11.03 0.00; Ir 2.73 1.57 0.00; Ir 1.37 3.94 0.00; Ir 0.00 6.30 0.00; Ir -1.36 8.66 0.00; Ir -2.73 11.03 0.00; Ir 5.46 1.57 0.00; Ir 4.09 3.94 0.00; Ir 2.73 6.30 0.00; Ir 1.37 8.66 0.00; Ir 0.00 11.03 0.00; Ir 8.19 1.57 0.00; Ir 6.82 3.94 0.00; Ir 5.46 6.30 0.00; Ir 4.09 8.66 0.00; Ir 2.73 11.03 0.00; Ir 10.92 1.57 0.00; Ir 9.55 3.94 0.00; Ir 8.19 6.30 0.00; Ir 6.82 8.66 0.00; Ir 5.46 11.03 0.00"}, "layers": [{"copies": 1, "per_nm²": 0.6, "each_further_copy_eV": {"rev-vdW-DF2": 4.59, "r²SCAN+rVV10": 5.09, "optB88-vdW": 4.7, "RPBE": 7.28, "range": "2.69 eV, 50% of their mean size (0.50 eV without RPBE)", "signs": "agree"}, "in_rev-vdW-DF2": {"copies_by_their_bonds": {"C to 1 Ir (×5)": 1}, "bonds_to_the_slab_Å": {"C–Ir": "2.13 to 2.24"}, "mean_bader_charge_e": -0.04, "work_function_eV": 4.85, "largest_move_of_a_slab_atom_Å": 0.22, "structure_Å": "C 11.63 -0.45 3.32; C 10.22 0.01 3.02; C 10.06 1.30 2.26; C 11.00 2.39 2.25; C 10.25 3.67 2.22; C 8.85 3.36 2.17; C 8.67 1.88 2.11"}}, {"copies": 2, "per_nm²": 1.2, "each_further_copy_eV": {"rev-vdW-DF2": 4.81, "r²SCAN+rVV10": 5.33, "optB88-vdW": 4.89, "RPBE": 7.54, "range": "2.73 eV, 48% of their mean size (0.52 eV without RPBE)", "signs": "agree"}, "mean_of_all_copies_eV": {"rev-vdW-DF2": 4.7, "r²SCAN+rVV10": 5.21, "optB88-vdW": 4.8, "RPBE": 7.41}, "in_rev-vdW-DF2": {"copies_by_their_bonds": {"C to 1 Ir (×5)": 2}, "bonds_to_the_slab_Å": {"C–Ir": "2.13 to 2.22"}, "to_the_nearest_other_copy_Å": "4.01", "mean_bader_charge_e": -0.12, "work_function_eV": 4.25, "largest_move_of_a_slab_atom_Å": 0.23, "structure_Å": "C 11.68 -0.40 3.34; C 10.25 0.04 3.05; C 10.08 1.32 2.26; C 11.00 2.42 2.25; C 10.24 3.70 2.21; C 8.84 3.36 2.17; C 8.68 1.88 2.11; C -1.99 9.04 3.35; C -3.41 9.48 3.04; C -3.58 10.76 2.26; C -2.64 11.86 2.25; C -3.40 13.14 2.22; C -4.80 12.81 2.17; C -4.97 11.33 2.11"}}, {"copies": 3, "per_nm²": 1.9, "each_further_copy_eV": {"rev-vdW-DF2": 4.97, "r²SCAN+rVV10": 5.53, "optB88-vdW": 5.03, "RPBE": 7.72, "range": "2.75 eV, 47% of their mean size (0.56 eV without RPBE)", "signs": "agree"}, "mean_of_all_copies_eV": {"rev-vdW-DF2": 4.79, "r²SCAN+rVV10": 5.32, "optB88-vdW": 4.87, "RPBE": 7.52}, "in_rev-vdW-DF2": {"copies_by_their_bonds": {"C to 1 Ir (×5)": 3}, "bonds_to_the_slab_Å": {"C–Ir": "2.13 to 2.22"}, "to_the_nearest_other_copy_Å": "3.77 to 3.97", "mean_bader_charge_e": -0.17, "work_function_eV": 3.85, "largest_move_of_a_slab_atom_Å": 0.24, "structure_Å": "C 11.74 -0.30 3.38; C 10.30 0.09 3.09; C 10.10 1.34 2.26; C 11.02 2.46 2.24; C 10.23 3.72 2.21; C 8.84 3.37 2.17; C 8.70 1.88 2.11; C -2.00 9.05 3.38; C -3.42 9.48 3.05; C -3.58 10.76 2.26; C -2.63 11.85 2.25; C -3.39 13.13 2.22; C -4.79 12.82 2.17; C -4.96 11.33 2.11; C 6.23 7.66 4.50; C 6.50 7.57 3.00; C 5.27 7.14 2.24; C 4.78 5.78 2.23; C 3.30 5.81 2.21; C 2.88 7.18 2.17; C 4.09 8.07 2.11"}}, {"copies": 4, "per_nm²": 2.5, "each_further_copy_eV": {"rev-vdW-DF2": 5.1, "r²SCAN+rVV10": 5.72, "optB88-vdW": 5.13, "RPBE": 7.79, "range": "2.69 eV, 45% of their mean size (0.62 eV without RPBE)", "signs": "agree"}, "mean_of_all_copies_eV": {"rev-vdW-DF2": 4.87, "r²SCAN+rVV10": 5.42, "optB88-vdW": 4.94, "RPBE": 7.59}, "in_rev-vdW-DF2": {"copies_by_their_bonds": {"C to 1 Ir (×5)": 4}, "bonds_to_the_slab_Å": {"C–Ir": "2.13 to 2.20"}, "to_the_nearest_other_copy_Å": "3.49 to 3.71", "mean_bader_charge_e": -0.23, "work_function_eV": 3.64, "largest_move_of_a_slab_atom_Å": 0.22, "structure_Å": "C 5.81 -0.69 4.46; C 5.70 -1.08 2.98; C 4.73 -0.20 2.23; C 4.94 1.28 2.10; C 3.58 1.89 2.17; C 2.59 0.84 2.21; C 3.31 -0.46 2.23; C 0.02 4.96 4.58; C -0.16 4.75 3.07; C 0.57 5.81 2.27; C 2.07 5.82 2.23; C 2.51 7.19 2.18; C 1.33 8.10 2.10; C 0.15 7.19 2.19; C 9.33 7.03 4.58; C 9.59 6.92 3.07; C 8.31 7.03 2.27; C 7.55 8.32 2.23; C 6.14 8.03 2.17; C 5.95 6.54 2.10; C 7.33 5.98 2.19; C 9.74 2.22 4.58; C 9.70 2.50 3.07; C 10.23 1.34 2.27; C 9.48 0.04 2.23; C 10.43 -1.04 2.18; C 11.82 -0.48 2.10; C 11.63 1.00 2.19"}}, {"copies": 5, "per_nm²": 3.1, "each_further_copy_eV": {"rev-vdW-DF2": 7.97, "r²SCAN+rVV10": 8.76, "optB88-vdW": 7.86, "RPBE": 10.78, "range": "2.92 eV, 33% of their mean size (0.90 eV without RPBE)", "signs": "agree"}, "mean_of_all_copies_eV": {"rev-vdW-DF2": 5.49, "r²SCAN+rVV10": 6.09, "optB88-vdW": 5.52, "RPBE": 8.22}, "in_rev-vdW-DF2": {"copies_by_their_bonds": {"C to 1 Ir (×5)": 4, "C to 1 Ir": 1}, "bonds_to_the_slab_Å": {"C–Ir": "2.08 to 2.28"}, "to_the_nearest_other_copy_Å": "3.00 to 3.40", "mean_bader_charge_e": -0.24, "work_function_eV": 3.77, "largest_move_of_a_slab_atom_Å": 0.21, "structure_Å": "C 6.67 8.93 6.09; C 7.50 9.88 5.21; C 8.32 9.14 4.20; C 8.00 8.89 2.90; C 9.05 8.06 2.25; C 10.03 7.86 3.34; C 9.59 8.47 4.48; C 3.42 0.92 4.45; C 3.11 0.79 2.95; C 4.22 0.05 2.24; C 4.20 -1.37 2.21; C 5.56 -1.94 2.08; C 6.45 -0.72 2.00; C 5.61 0.54 2.08; C -2.44 4.68 4.58; C -2.72 4.60 3.07; C -1.45 4.71 2.27; C -0.65 5.98 2.23; C 0.74 5.64 2.17; C 0.89 4.15 2.07; C -0.50 3.63 2.16; C 6.94 3.99 4.60; C 7.37 3.74 3.15; C 6.37 4.28 2.13; C 6.19 5.77 2.15; C 4.80 6.11 2.20; C 4.03 4.85 2.22; C 4.96 3.76 2.20; C 2.67 9.76 4.56; C 2.59 9.47 3.06; C 3.30 10.54 2.25; C 4.80 10.52 2.23; C 5.29 11.87 2.19; C 4.12 12.81 2.10; C 2.92 11.93 2.17"}}, {"copies": 7, "per_nm²": 4.3, "each_further_copy_eV": {"rev-vdW-DF2": 8.65, "r²SCAN+rVV10": 9.47, "optB88-vdW": 8.39, "RPBE": 11.38, "range": "2.99 eV, 32% of their mean size (1.08 eV without RPBE)", "signs": "agree"}, "mean_of_all_copies_eV": {"rev-vdW-DF2": 6.39, "r²SCAN+rVV10": 7.05, "optB88-vdW": 6.34, "RPBE": 9.12}, "in_rev-vdW-DF2": {"copies_by_their_bonds": {"C to 1 Ir (×2)": 2, "C to 1 Ir": 2, "C to 1 Ir (×5)": 2, "C to 1 Ir (×2); C to 2 Ir; H to 1 Ir": 1}, "bonds_to_the_slab_Å": {"C–Ir": "2.13 to 2.36", "H–Ir": "1.94"}, "to_the_nearest_other_copy_Å": "2.97 to 3.18", "mean_bader_charge_e": -0.2, "work_function_eV": 3.72, "largest_move_of_a_slab_atom_Å": 0.21, "structure_Å": "C 2.39 6.08 6.54; C 1.17 5.72 5.68; C 1.55 5.45 4.25; C 1.39 4.26 3.55; C 2.03 4.34 2.26; C 2.58 5.72 2.20; C 2.23 6.36 3.41; C 2.58 1.65 6.36; C 3.00 1.83 4.90; C 2.18 1.03 3.92; C 2.66 0.35 2.82; C 1.61 -0.53 2.26; C 0.43 -0.20 3.08; C 0.77 0.71 4.05; C -0.08 11.87 5.58; C -1.25 10.91 5.34; C -1.07 9.98 4.18; C -1.93 9.80 3.12; C -1.52 8.62 2.33; C -0.30 8.15 3.03; C -0.03 8.97 4.09; C 9.12 9.42 5.86; C 9.55 8.16 5.11; C 8.72 7.84 3.90; C 8.85 6.71 3.09; C 7.77 6.64 2.14; C 6.98 7.89 2.34; C 7.58 8.55 3.45; C 11.69 4.94 4.53; C 11.99 5.25 3.06; C 11.69 4.08 2.18; C 12.58 2.95 2.07; C 11.78 1.72 2.06; C 10.41 2.09 2.11; C 10.28 3.57 2.08; C 4.09 11.09 5.83; C 3.65 11.78 4.53; C 3.52 10.83 3.37; C 2.39 10.79 2.43; C 2.43 9.48 1.80; C 3.72 8.86 2.14; C 4.31 9.74 3.14; C 6.00 4.42 4.69; C 5.32 4.59 3.32; C 5.84 3.58 2.31; C 5.13 2.29 2.16; C 6.08 1.22 2.11; C 7.45 1.81 2.08; C 7.24 3.29 2.19"}}], "denser_layers": "The search stopped once further copies bound over 3.5 eV more weakly than a lone one on PET-MAD. Beyond 5 in the cell further copies bind over 3.5 eV more weakly than a lone one in rev-vdW-DF2, so those rows are forced packings. A real layer may saturate well before that.", "whether_the_methods_agree_on_further_copies": {"margin_eV": 0.05, "on_each_member's_sign": {"agree": 6, "disagree": 0}, "on_each_pair's_order": {"agree": 15, "disagree": 0}}, "run_times": ["a search for a fragment's layers with the learned potential PET-MAD (262 atoms): 4,219 s on 16 vCPUs (AMD EPYC).", "anneals by molecular dynamics, and relaxations with a learned potential, and not DFT, 6 runs (166 to 262 atoms): 118 to 154 s each on one shared H100.", "relaxations with a learned potential, and not DFT, 6 runs (166 to 262 atoms): 2 to 3 s each on one shared H100.", "rev-vdW-DF2 relaxation of a slab in our DFT code, 27 runs (150 to 262 atoms): 177 to 1,587 s each on 16 vCPUs (AMD EPYC).", "a run of our DFT code that needed more memory, 4 runs (150 to 198 atoms): 237 to 380 s each on 16 vCPUs (AMD EPYC).", "rev-vdW-DF2 single point on a slab in our DFT code, with a search for lower electronic states, 7 runs (150 to 262 atoms): 706 to 979 s each on 32 vCPUs (AMD EPYC).", "r²SCAN+rVV10 single point on a slab in our DFT code, with a search for lower electronic states, 4 runs (150 to 198 atoms): 700 to 879 s each on 16 vCPUs (AMD EPYC).", "optB88-vdW single point on a slab in our DFT code, with a search for lower electronic states, 4 runs (150 to 198 atoms): 234 to 253 s each on 16 vCPUs (AMD EPYC).", "RPBE single point on a slab in our DFT code, with a search for lower electronic states, 4 runs (150 to 198 atoms): 158 to 209 s each on 16 vCPUs (AMD EPYC).", "rev-vdW-DF2 single point on a slab in our DFT code, with a search for lower electronic states (150 atoms): 92 s on 16 vCPUs (AMD EPYC).", "r²SCAN+rVV10 single point on a slab in our DFT code, with a search for lower electronic states, 3 runs (214 to 262 atoms): 390 to 594 s each on 32 vCPUs (AMD EPYC).", "optB88-vdW single point on a slab in our DFT code, with a search for lower electronic states, 3 runs (214 to 262 atoms): 131 to 140 s each on 32 vCPUs (AMD EPYC).", "RPBE single point on a slab in our DFT code, with a search for lower electronic states, 3 runs (214 to 262 atoms): 106 to 114 s each on 32 vCPUs (AMD EPYC)."]}